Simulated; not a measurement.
{"formula": "Hf3Ti2In4", "space_group": "C2/m", "property": "altermagnetism and spin splitting", "method": {"name": "r²SCAN", "program": "dft", "known_error": "Its classing of a given order agreed with a second analysis for all 137 antiferromagnets in our tests, so it is as sure as the calculated order and structure."}, "notes": ["In the calculated order, spins are opposed in all of the Ti–Ti pairs at 4.08 Å and in none at 4.47 Å. The real crystal's pattern can be another.", "The values leave out spin–orbit coupling.", "The remaining notes are on the crystal's structure and ground state.", "r²SCAN can give a metal moments that are too large, or that the real one lacks, and can choose the wrong order."], "structure": {"cell": {"a": 9.846, "b": 4.075, "c": 9.755, "beta": 108.2}, "sites": [["Hf", "2a", 0, 0, 0], ["Hf", "4i", 0.3313, 0, 0.4364], ["Ti", "4i", 0.336, 0, 0.7819], ["In", "4i", 0.0045, 0, 0.3275], ["In", "4i", 0.3328, 0, 0.11]], "relaxed_in": "r²SCAN", "starting_structure": "a calculated one from the Alexandria database"}, "values": {"is_altermagnet": false, "largest_spin_moment_within_a_sphere_μB": 0.96}, "ground_state": {"method": "r²SCAN", "program": "dft", "energy_above_hull_meV_per_atom": 37, "magnetic_order": "antiferromagnetic"}, "notes_on_the_results": {"notes": ["It isn't an altermagnet, since a translation takes one spin's atoms to the other's, which makes the two spins' bands the same at every k-point. None of the orders that were searched is one."]}}